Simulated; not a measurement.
{"material": "amorphous Sc₀.₇Ga₀.₃O₁.₅ on InGaAs₂", "family": "amorphous insulators on silicon, germanium and other cubic channels", "design": {"channel": "InGaAs2", "host": "Sc", "guest": "Ga", "share": 0.3, "nitrogen": 0}, "what": "one periodic stack of amorphous Sc₀.₇Ga₀.₃O₁.₅ and InGaAs₂(001), with two interfaces", "formula": "Ga42In24Sc42As40O102", "method": "A stack is periodic, with two abrupt interfaces on InGaAs₂(001), and has no native oxide, interlayer, hydrogen or fixed charge. Both of the channel's faces end in Ga and In. The insulator has just enough extra anions to take the electrons of the faces' cut bonds. The channel is an unstrained, ordered cell of eight atoms, and not a random alloy. The insulator was melted and quenched between the faces by the learned potential PET-MAD, with every mass set to 25 u, under restraints that keep the channel whole, its back bonds free of anions, the anions apart and the film unpolarised. Then r²SCAN relaxed it for up to about eight steps at one k-point, with the channel's inner planes held, and lined up the two sides by the potentials at their atoms. The insulator's edges are medians over 6 cells of the glass alone, which PET-MAD quenched and r²SCAN relaxed. They are from PBE0 with 1/ε∞ of exact exchange, in one snapshot of PET-MAD's zero-point and 300 K vibrations. The channel's edges are HSE06's at r²SCAN's lattice, with the valence edge raised as spin–orbit coupling raises r²SCAN's. The code is our DFT code, but for the channel's lattice and spin–orbit shift and the glass's ε∞, which are VASP's.", "check_against_measurements": {"summary": "This method failed its check, against internal photoemission from one group on 12 channels and photoemission from seven groups on silicon. Between channels, a change in the insulator's conduction edge over the channel's valence edge was 0.68 eV off (root mean square), where 0.5 was allowed and predicting no change gives 0.70. A change of insulator was 0.69 eV off for electrons, against 0.64, and 0.87 for holes, against 0.92. Without silica, both were about twice as far off as predicting no change. Against internal photoemission, the conduction edges of insulators other than silica lay 0.5 eV too low on silicon, on average, and 0.5 eV too high on germanium. Barriers for holes were 0.7 eV too high on average, and Al₂O₃'s and HfO₂'s on silicon 0.9 to 2.3 eV too high. Nine of the alloy channels weren't compared, SiGe among them. The channel's gap, which the barrier for electrons subtracts, is unchecked, as are the density, the permittivity and the bonds.", "properties": {}}, "caveats": ["The potential feels no long-range field, and it sets where the ions near the interface end up, and so the interface's dipole. Melting eight pairs again in r²SCAN moved their mean barriers by up to 0.7 eV, and the standard errors leave that out.", "A stack has a gap if r²SCAN gives it over 0.3 eV at its one k-point. The others are averaged in, and the mean is unsound if they are the majority.", "By our own rule, a cell is partly crystallised if its cations' strongest Bragg peak is over half a perfect crystal's. Glassy ones have 0.15 to 0.4 of it, and some lie between.", "The hybrid's gaps of these glasses can miss those of real films by about 2 eV either way. Silica's is 9.9 eV against a measured 8.9 (Afanas'ev and Stesmans, 2000)."], "this_stack": {"electron_barrier_ev": 2.465, "hole_barrier_ev": 2.726, "r2scan_gap_at_one_k_point_ev": 1.349}, "mean_of_all_stacks": {"electron_barrier_ev": 2.447, "hole_barrier_ev": 2.742, "percent_with_a_gap": 100.0}, "partly_crystallised": false, "strongest_bragg_peak_of_the_cations": 0.177, "mean_atom_of_the_channel_faces": {"bonds_to_insulator_anions": 2.188, "bonds_to_insulator_cations": 0.125, "bonds_along_the_face": 0.0, "share_with_under_four_bonds": 0.062}, "largest_force_left_ev_angstrom": 0.068, "quench_ps": 13.8, "structure_from_learned_potential": {"lattice_angstrom": [[11.782, 0.0, 0.0], [0.0, 11.782, 0.0], [0.0, 0.0, 31.965]], "sites_fractional": [["Ga", 0.9916, 0.0169, 0.4584], ["In", 0.2589, 0.2977, 0.4549], ["Ga", 0.0129, 0.4592, 0.4595], ["In", 0.2803, 0.8017, 0.4798], ["Ga", 0.5032, 0.9866, 0.466], ["In", 0.7563, 0.304, 0.4839], ["Ga", 0.4803, 0.5037, 0.4529], ["In", 0.7931, 0.7988, 0.4567], ["As", 0.1167, 0.3781, 0.4016], ["As", 0.3873, 0.1294, 0.4229], ["As", 0.1234, 0.8821, 0.4218], ["As", 0.382, 0.6575, 0.4177], ["As", 0.6193, 0.3758, 0.419], ["As", 0.8764, 0.1545, 0.4188], ["As", 0.6234, 0.8871, 0.4124], ["As", 0.9038, 0.6312, 0.4204], ["Ga", 0.9925, 0.2436, 0.3655], ["In", 0.2528, 0.0044, 0.3718], ["Ga", 0.0085, 0.7548, 0.3708], ["In", 0.2653, 0.5211, 0.3677], ["Ga", 0.5054, 0.2483, 0.3715], ["In", 0.7603, 0.0157, 0.3693], ["Ga", 0.5072, 0.7575, 0.3685], ["In", 0.7574, 0.508, 0.3723], ["As", 0.1151, 0.125, 0.3225], ["As", 0.385, 0.375, 0.3225], ["As", 0.1151, 0.625, 0.3225], ["As", 0.385, 0.875, 0.3225], ["As", 0.6151, 0.125, 0.3225], ["As", 0.885, 0.375, 0.3225], ["As", 0.6151, 0.625, 0.3225], ["As", 0.885, 0.875, 0.3225], ["Ga", 0.0, 0.0, 0.2764], ["In", 0.25, 0.25, 0.2764], ["Ga", 0.0, 0.5, 0.2764], ["In", 0.25, 0.75, 0.2764], ["Ga", 0.5, 0.0, 0.2764], ["In", 0.75, 0.25, 0.2764], ["Ga", 0.5, 0.5, 0.2764], ["In", 0.75, 0.75, 0.2764], ["As", 0.1151, 0.375, 0.2304], ["As", 0.385, 0.125, 0.2304], ["As", 0.1151, 0.875, 0.2304], ["As", 0.385, 0.625, 0.2304], ["As", 0.6151, 0.375, 0.2304], ["As", 0.885, 0.125, 0.2304], ["As", 0.6151, 0.875, 0.2304], ["As", 0.885, 0.625, 0.2304], ["Ga", 0.0, 0.25, 0.1843], ["In", 0.25, 0.0, 0.1843], ["Ga", 0.0, 0.75, 0.1843], ["In", 0.25, 0.5, 0.1843], ["Ga", 0.5, 0.25, 0.1843], ["In", 0.75, 0.0, 0.1843], ["Ga", 0.5, 0.75, 0.1843], ["In", 0.75, 0.5, 0.1843], ["As", 0.1151, 0.125, 0.1382], ["As", 0.385, 0.375, 0.1382], ["As", 0.1151, 0.625, 0.1382], ["As", 0.385, 0.875, 0.1382], ["As", 0.6151, 0.125, 0.1382], ["As", 0.885, 0.375, 0.1382], ["As", 0.6151, 0.625, 0.1382], ["As", 0.885, 0.875, 0.1382], ["Ga", 0.002, 0.9977, 0.0933], ["In", 0.2519, 0.2465, 0.0901], ["Ga", 0.9995, 0.5043, 0.0914], ["In", 0.2481, 0.751, 0.0926], ["Ga", 0.5014, 0.9984, 0.0904], ["In", 0.7521, 0.2478, 0.093], ["Ga", 0.5033, 0.4982, 0.094], ["In", 0.7446, 0.7514, 0.0888], ["As", 0.1127, 0.3771, 0.0433], ["As", 0.3877, 0.1195, 0.0408], ["As", 0.1106, 0.8715, 0.0479], ["As", 0.389, 0.6236, 0.0491], ["As", 0.6163, 0.3741, 0.0478], ["As", 0.8878, 0.122, 0.0495], ["As", 0.6104, 0.879, 0.0389], ["As", 0.8803, 0.6191, 0.0413], ["Ga", 0.9878, 0.2511, 0.0008], ["In", 0.2471, 0.9856, 0.9986], ["Ga", 0.9789, 0.7618, 0.9982], ["In", 0.2777, 0.479, 0.0045], ["Ga", 0.5353, 0.2286, 0.0012], ["In", 0.7696, 0.997, 0.997], ["Ga", 0.4597, 0.7693, 0.9995], ["In", 0.764, 0.4687, 0.9973], ["O", 0.8696, 0.738, 0.8263], ["Sc", 0.6902, 0.7303, 0.8178], ["O", 0.7221, 0.5359, 0.5584], ["O", 0.358, 0.1095, 0.5689], ["Ga", 0.0943, 0.7368, 0.5371], ["Sc", 0.6155, 0.6058, 0.7253], ["O", 0.351, 0.4751, 0.9479], ["O", 0.1676, 0.5568, 0.8458], ["Ga", 0.2028, 0.7085, 0.8408], ["Sc", 0.0157, 0.28, 0.5352], ["O", 0.1691, 0.8747, 0.5298], ["O", 0.9145, 0.8943, 0.9812], ["O", 0.331, 0.7503, 0.8097], ["O", 0.9312, 0.5179, 0.8798], ["Sc", 0.1268, 0.0292, 0.5605], ["O", 0.4239, 0.3114, 0.5538], ["O", 0.7638, 0.2882, 0.7515], ["Sc", 0.6506, 0.6555, 0.9169], ["O", 0.9614, 0.2882, 0.8244], ["O", 0.5809, 0.7248, 0.5776], ["O", 0.1641, 0.9537, 0.9416], ["O", 0.0307, 0.0885, 0.5096], ["Sc", 0.1867, 0.4853, 0.7584], ["Sc", 0.0432, 0.4335, 0.8443], ["Sc", 0.008, 0.7081, 0.6667], ["O", 0.5366, 0.101, 0.8679], ["Sc", 0.6097, 0.8887, 0.5469], ["O", 0.2044, 0.9764, 0.6169], ["Sc", 0.5713, 0.4823, 0.836], ["O", 0.459, 0.674, 0.7253], ["O", 0.5702, 0.3417, 0.885], ["Ga", 0.2034, 0.8179, 0.616], ["O", 0.5894, 0.4395, 0.7075], ["Sc", 0.3095, 0.723, 0.6985], ["Sc", 0.8909, 0.5358, 0.5564], ["O", 0.8015, 0.6868, 0.938], ["Sc", 0.7802, 0.2926, 0.5886], ["O", 0.9309, 0.3772, 0.5769], ["O", 0.5698, 0.533, 0.4994], ["O", 0.0517, 0.7063, 0.9498], ["O", 0.348, 0.3309, 0.6421], ["O", 0.2258, 0.4009, 0.7063], ["O", 0.6763, 0.687, 0.6746], ["Sc", 0.2768, 0.4855, 0.8902], ["O", 0.3221, 0.8256, 0.9807], ["Sc", 0.2187, 0.4761, 0.6446], ["O", 0.8955, 0.4256, 0.4954], ["O", 0.2139, 0.3093, 0.7928], ["O", 0.0794, 0.7439, 0.5962], ["O", 0.4681, 0.2428, 0.7032], ["O", 0.6644, 0.4852, 0.9423], ["O", 0.9645, 0.9996, 0.8082], ["O", 0.7042, 0.5902, 0.8617], ["Sc", 0.1695, 0.1416, 0.7788], ["O", 0.2809, 0.1459, 0.9045], ["O", 0.013, 0.4858, 0.7794], ["Ga", 0.776, 0.2112, 0.9437], ["O", 0.9449, 0.8676, 0.8894], ["O", 0.7298, 0.9764, 0.6621], ["Sc", 0.7773, 0.8229, 0.6998], ["Ga", 0.6621, 0.0799, 0.6287], ["O", 0.5564, 0.0116, 0.593], ["O", 0.6498, 0.3031, 0.5423], ["O", 0.9727, 0.9738, 0.5839], ["O", 0.6075, 0.2293, 0.6221], ["O", 0.0779, 0.1763, 0.9638], ["O", 0.5852, 0.0481, 0.5113], ["Sc", 0.2839, 0.2653, 0.5873], ["Ga", 0.3595, 0.3485, 0.8074], ["O", 0.2206, 0.6443, 0.7402], ["O", 0.9475, 0.8058, 0.7259], ["Ga", 0.1381, 0.2168, 0.9116], ["O", 0.5811, 0.1072, 0.7555], ["O", 0.7471, 0.6996, 0.7562], ["O", 0.3468, 0.4987, 0.7896], ["O", 0.7892, 0.2566, 0.8892], ["Sc", 0.9895, 0.9884, 0.9312], ["Sc", 0.2162, 0.9953, 0.6853], ["O", 0.2953, 0.6726, 0.8989], ["O", 0.1299, 0.199, 0.5707], ["O", 0.5612, 0.6154, 0.7952], ["Sc", 0.4342, 0.2196, 0.8969], ["O", 0.8742, 0.9364, 0.4861], ["Sc", 0.9129, 0.1402, 0.8454], ["Ga", 0.2998, 0.2635, 0.6947], ["Sc", 0.442, 0.0678, 0.7229], ["Sc", 0.924, 0.6691, 0.7629], ["O", 0.0894, 0.7751, 0.8016], ["O", 0.1766, 0.1755, 0.6714], ["O", 0.125, 0.3853, 0.499], ["O", 0.015, 0.1774, 0.75], ["O", 0.1383, 0.3675, 0.8953], ["O", 0.2403, 0.0163, 0.8156], ["O", 0.3855, 0.0361, 0.6654], ["Ga", 0.8822, 0.0004, 0.6368], ["O", 0.3195, 0.6099, 0.6491], ["O", 0.895, 0.8368, 0.6475], ["O", 0.7895, 0.4325, 0.6387], ["Sc", 0.7077, 0.5798, 0.6252], ["Ga", 0.5099, 0.4366, 0.9288], ["Sc", 0.956, 0.9878, 0.7427], ["O", 0.0616, 0.5401, 0.6492], ["O", 0.8489, 0.2102, 0.5305], ["Sc", 0.6011, 0.2919, 0.7447], ["Sc", 0.5207, 0.3563, 0.6556], ["O", 0.4702, 0.2907, 0.9544], ["O", 0.1651, 0.8059, 0.6728], ["O", 0.2977, 0.1444, 0.7382], ["Sc", 0.783, 0.4386, 0.8817], ["O", 0.1983, 0.6492, 0.5098], ["O", 0.7552, 0.1105, 0.8223], ["Sc", 0.2271, 0.8786, 0.7765], ["O", 0.9451, 0.6928, 0.5321], ["Ga", 0.9786, 0.858, 0.8325], ["O", 0.7673, 0.9075, 0.5661], ["Ga", 0.4388, 0.7386, 0.897], ["Sc", 0.8629, 0.0381, 0.5395], ["Sc", 0.2441, 0.9896, 0.8778], ["O", 0.4001, 0.5613, 0.5549], ["O", 0.5477, 0.4958, 0.6155], ["O", 0.619, 0.9031, 0.811], ["O", 0.1666, 0.8337, 0.8745], ["O", 0.0505, 0.104, 0.8836], ["Sc", 0.3862, 0.9829, 0.608], ["O", 0.3316, 0.8963, 0.7266], ["Sc", 0.522, 0.1657, 0.5547], ["Ga", 0.0324, 0.2003, 0.6908], ["O", 0.3556, 0.431, 0.4785], ["Ga", 0.5364, 0.9414, 0.8587], ["O", 0.4288, 0.8813, 0.4997], ["O", 0.5143, 0.7171, 0.95], ["O", 0.6609, 0.1564, 0.9787], ["Ga", 0.9261, 0.469, 0.6666], ["O", 0.8423, 0.0716, 0.9416], ["O", 0.5154, 0.3244, 0.8], ["O", 0.8072, 0.124, 0.6055], ["Ga", 0.4064, 0.6411, 0.7787], ["O", 0.8642, 0.6418, 0.6086], ["O", 0.9672, 0.0595, 0.6797], ["O", 0.3583, 0.8075, 0.6067], ["O", 0.3982, 0.8993, 0.8842], ["O", 0.7183, 0.3937, 0.8278], ["Ga", 0.6358, 0.6459, 0.5302], ["O", 0.9636, 0.3385, 0.6957], ["O", 0.6776, 0.7731, 0.5042], ["O", 0.3582, 0.3521, 0.8654], ["Sc", 0.2611, 0.4965, 0.5283], ["Sc", 0.9219, 0.6922, 0.8994], ["O", 0.9128, 0.5951, 0.7039], ["O", 0.7861, 0.9512, 0.7443], ["Sc", 0.8938, 0.7973, 0.584], ["Sc", 0.5331, 0.4378, 0.5528], ["O", 0.8598, 0.3234, 0.9745], ["Sc", 0.6547, 0.2359, 0.8438], ["Sc", 0.437, 0.649, 0.6034], ["O", 0.5851, 0.7839, 0.8751], ["O", 0.4883, 0.5568, 0.8876], ["Sc", 0.9192, 0.3269, 0.7616], ["Ga", 0.6905, 0.0201, 0.781], ["O", 0.213, 0.4259, 0.5829], ["Sc", 0.1983, 0.7819, 0.9346], ["O", 0.1291, 0.9844, 0.7413]]}, "structure_after_r2scan": {"lattice_angstrom": [[11.782, 0.0, 0.0], [0.0, 11.782, 0.0], [0.0, 0.0, 31.965]], "sites_fractional": [["Ga", 0.9853, 0.0074, 0.4575], ["In", 0.2538, 0.2857, 0.4529], ["Ga", 0.0069, 0.4459, 0.4581], ["In", 0.2724, 0.7906, 0.4767], ["Ga", 0.5029, 0.9734, 0.4664], ["In", 0.7492, 0.2888, 0.4825], ["Ga", 0.4715, 0.4943, 0.4504], ["In", 0.7921, 0.7828, 0.4586], ["As", 0.1148, 0.3719, 0.4001], ["As", 0.3881, 0.1225, 0.4228], ["As", 0.1181, 0.8761, 0.42], ["As", 0.3793, 0.6529, 0.4163], ["As", 0.6148, 0.3682, 0.4181], ["As", 0.8728, 0.1496, 0.4187], ["As", 0.6248, 0.8772, 0.4133], ["As", 0.9038, 0.6226, 0.4197], ["Ga", 0.9888, 0.2396, 0.3653], ["In", 0.2505, 0.0015, 0.372], ["Ga", 0.0051, 0.7515, 0.3704], ["In", 0.2616, 0.5176, 0.3678], ["Ga", 0.5016, 0.2448, 0.3709], ["In", 0.7556, 0.0107, 0.37], ["Ga", 0.506, 0.7553, 0.3685], ["In", 0.7534, 0.5036, 0.3728], ["As", 0.1151, 0.125, 0.3225], ["As", 0.385, 0.375, 0.3225], ["As", 0.1151, 0.625, 0.3225], ["As", 0.385, 0.875, 0.3225], ["As", 0.6151, 0.125, 0.3225], ["As", 0.885, 0.375, 0.3225], ["As", 0.6151, 0.625, 0.3225], ["As", 0.885, 0.875, 0.3225], ["Ga", 0.0, 0.0, 0.2764], ["In", 0.25, 0.25, 0.2764], ["Ga", 0.0, 0.5, 0.2764], ["In", 0.25, 0.75, 0.2764], ["Ga", 0.5, 0.0, 0.2764], ["In", 0.75, 0.25, 0.2764], ["Ga", 0.5, 0.5, 0.2764], ["In", 0.75, 0.75, 0.2764], ["As", 0.1151, 0.375, 0.2304], ["As", 0.385, 0.125, 0.2304], ["As", 0.1151, 0.875, 0.2304], ["As", 0.385, 0.625, 0.2304], ["As", 0.6151, 0.375, 0.2304], ["As", 0.885, 0.125, 0.2304], ["As", 0.6151, 0.875, 0.2304], ["As", 0.885, 0.625, 0.2304], ["Ga", 0.0, 0.25, 0.1843], ["In", 0.25, 0.0, 0.1843], ["Ga", 0.0, 0.75, 0.1843], ["In", 0.25, 0.5, 0.1843], ["Ga", 0.5, 0.25, 0.1843], ["In", 0.75, 0.0, 0.1843], ["Ga", 0.5, 0.75, 0.1843], ["In", 0.75, 0.5, 0.1843], ["As", 0.1151, 0.125, 0.1382], ["As", 0.385, 0.375, 0.1382], ["As", 0.1151, 0.625, 0.1382], ["As", 0.385, 0.875, 0.1382], ["As", 0.6151, 0.125, 0.1382], ["As", 0.885, 0.375, 0.1382], ["As", 0.6151, 0.625, 0.1382], ["As", 0.885, 0.875, 0.1382], ["Ga", 0.002, 0.9977, 0.0937], ["In", 0.2531, 0.2455, 0.0898], ["Ga", 0.0002, 0.5014, 0.0925], ["In", 0.25, 0.749, 0.0928], ["Ga", 0.5008, 0.9972, 0.0902], ["In", 0.7491, 0.2507, 0.0914], ["Ga", 0.507, 0.4944, 0.0926], ["In", 0.7462, 0.7481, 0.0891], ["As", 0.1102, 0.3746, 0.0437], ["As", 0.3858, 0.1154, 0.0402], ["As", 0.1126, 0.8722, 0.0481], ["As", 0.3901, 0.6223, 0.0486], ["As", 0.6196, 0.3772, 0.0426], ["As", 0.8868, 0.1187, 0.0494], ["As", 0.6097, 0.8739, 0.0397], ["As", 0.8793, 0.6105, 0.0436], ["Ga", 0.9903, 0.2439, 0.0008], ["In", 0.2397, 0.9886, 0.9958], ["Ga", 0.984, 0.753, 0.0038], ["In", 0.2768, 0.4757, 0.0062], ["Ga", 0.5366, 0.2191, 0.0003], ["In", 0.7707, 0.9871, 0.9984], ["Ga", 0.4612, 0.7656, 0.9986], ["In", 0.7734, 0.4721, 0.9889], ["O", 0.8429, 0.7247, 0.818], ["Sc", 0.6704, 0.7098, 0.8157], ["O", 0.7054, 0.5134, 0.5554], ["O", 0.3553, 0.0963, 0.5699], ["Ga", 0.0838, 0.7238, 0.5319], ["Sc", 0.5918, 0.5879, 0.7219], ["O", 0.3462, 0.4454, 0.9493], ["O", 0.1516, 0.5439, 0.8518], ["Ga", 0.1831, 0.692, 0.8407], ["Sc", 0.0087, 0.2643, 0.5336], ["O", 0.1575, 0.863, 0.5252], ["O", 0.9052, 0.8699, 0.9797], ["O", 0.3051, 0.731, 0.806], ["O", 0.9266, 0.498, 0.8769], ["Sc", 0.1192, 0.0147, 0.5582], ["O", 0.4169, 0.2959, 0.5505], ["O", 0.7426, 0.2709, 0.7472], ["Sc", 0.6435, 0.6255, 0.9144], ["O", 0.9392, 0.2725, 0.8245], ["O", 0.5725, 0.7061, 0.5767], ["O", 0.1533, 0.9379, 0.9408], ["O", 0.0241, 0.0787, 0.5081], ["Sc", 0.15, 0.4723, 0.7495], ["Sc", 0.0397, 0.4084, 0.8409], ["Sc", 0.0145, 0.6862, 0.6772], ["O", 0.5212, 0.0796, 0.8672], ["Sc", 0.6066, 0.8711, 0.5487], ["O", 0.1963, 0.9631, 0.6134], ["Sc", 0.5565, 0.4559, 0.8359], ["O", 0.4305, 0.654, 0.725], ["O", 0.5473, 0.3192, 0.8807], ["Ga", 0.1932, 0.8047, 0.6117], ["O", 0.5697, 0.4224, 0.7048], ["Sc", 0.2855, 0.7063, 0.6966], ["Sc", 0.876, 0.5196, 0.552], ["O", 0.8016, 0.6189, 0.9414], ["Sc", 0.7719, 0.2757, 0.5869], ["O", 0.9199, 0.3638, 0.5739], ["O", 0.5591, 0.5206, 0.4969], ["O", 0.0542, 0.6862, 0.9552], ["O", 0.3347, 0.3137, 0.6403], ["O", 0.2092, 0.3817, 0.7025], ["O", 0.6574, 0.6685, 0.6718], ["Sc", 0.2555, 0.465, 0.8949], ["O", 0.3266, 0.8284, 0.9795], ["Sc", 0.2045, 0.461, 0.6418], ["O", 0.8849, 0.4132, 0.4919], ["O", 0.1777, 0.303, 0.7949], ["O", 0.0748, 0.7263, 0.5906], ["O", 0.4534, 0.2228, 0.7009], ["O", 0.6566, 0.4523, 0.9376], ["O", 0.9476, 0.9769, 0.8093], ["O", 0.6955, 0.5656, 0.8581], ["Sc", 0.1509, 0.1283, 0.7791], ["O", 0.2672, 0.1265, 0.902], ["O", 0.9883, 0.4716, 0.7785], ["Ga", 0.7792, 0.1975, 0.9449], ["O", 0.932, 0.8237, 0.8893], ["O", 0.7256, 0.9516, 0.6591], ["Sc", 0.7672, 0.7987, 0.6965], ["Ga", 0.6575, 0.0611, 0.628], ["O", 0.5494, 0.9909, 0.5941], ["O", 0.6422, 0.286, 0.5404], ["O", 0.9672, 0.9599, 0.5835], ["O", 0.5959, 0.2085, 0.6194], ["O", 0.0901, 0.1661, 0.9681], ["O", 0.5827, 0.0305, 0.5127], ["Sc", 0.2778, 0.2522, 0.5844], ["Ga", 0.3261, 0.3497, 0.8048], ["O", 0.1527, 0.628, 0.7225], ["O", 0.9326, 0.7829, 0.7276], ["Ga", 0.1252, 0.1947, 0.9127], ["O", 0.5615, 0.0907, 0.7568], ["O", 0.7212, 0.6729, 0.7531], ["O", 0.3007, 0.4944, 0.782], ["O", 0.7764, 0.2353, 0.8891], ["Sc", 0.978, 0.9546, 0.9288], ["Sc", 0.1972, 0.9775, 0.6836], ["O", 0.2924, 0.6503, 0.906], ["O", 0.1252, 0.1851, 0.5682], ["O", 0.538, 0.592, 0.7955], ["Sc", 0.418, 0.2029, 0.894], ["O", 0.8698, 0.9253, 0.4848], ["Sc", 0.8987, 0.1211, 0.8454], ["Ga", 0.2861, 0.2451, 0.6929], ["Sc", 0.4201, 0.051, 0.725], ["Sc", 0.8962, 0.6424, 0.7626], ["O", 0.0739, 0.7591, 0.8036], ["O", 0.1607, 0.1558, 0.6729], ["O", 0.1148, 0.3719, 0.4974], ["O", 0.9932, 0.1588, 0.751], ["O", 0.1227, 0.3446, 0.8956], ["O", 0.2221, 0.0021, 0.8163], ["O", 0.3657, 0.0198, 0.6669], ["Ga", 0.8774, 0.9779, 0.6358], ["O", 0.304, 0.5974, 0.647], ["O", 0.8952, 0.8124, 0.6479], ["O", 0.7768, 0.4127, 0.6364], ["Sc", 0.6941, 0.5611, 0.6225], ["Ga", 0.5013, 0.4112, 0.9282], ["Sc", 0.938, 0.9676, 0.7436], ["O", 0.0459, 0.5226, 0.6483], ["O", 0.8407, 0.1939, 0.5294], ["Sc", 0.5775, 0.2767, 0.7442], ["Sc", 0.5081, 0.337, 0.6535], ["O", 0.4672, 0.2618, 0.9513], ["O", 0.1564, 0.8018, 0.6689], ["O", 0.2837, 0.1403, 0.7415], ["Sc", 0.7785, 0.4184, 0.8772], ["O", 0.1899, 0.6368, 0.5052], ["O", 0.7426, 0.0881, 0.8206], ["Sc", 0.2069, 0.8675, 0.7773], ["O", 0.9349, 0.6772, 0.5282], ["Ga", 0.9526, 0.8317, 0.8315], ["O", 0.7649, 0.888, 0.5657], ["Ga", 0.4344, 0.715, 0.8996], ["Sc", 0.8553, 0.0217, 0.5392], ["Sc", 0.2368, 0.9666, 0.8777], ["O", 0.391, 0.5481, 0.5526], ["O", 0.5342, 0.4768, 0.6135], ["O", 0.6018, 0.8832, 0.8093], ["O", 0.1623, 0.8107, 0.8779], ["O", 0.0312, 0.0856, 0.8855], ["Sc", 0.3776, 0.9687, 0.6089], ["O", 0.3116, 0.8813, 0.7276], ["Sc", 0.5172, 0.1506, 0.5554], ["Ga", 0.016, 0.182, 0.6921], ["O", 0.3459, 0.4225, 0.4754], ["Ga", 0.5249, 0.919, 0.8583], ["O", 0.4186, 0.8712, 0.4966], ["O", 0.5192, 0.7036, 0.9509], ["O", 0.6645, 0.1459, 0.98], ["Ga", 0.9107, 0.4514, 0.6651], ["O", 0.8425, 0.0551, 0.9414], ["O", 0.4804, 0.3279, 0.7944], ["O", 0.7999, 0.107, 0.6049], ["Ga", 0.3904, 0.6224, 0.7796], ["O", 0.8441, 0.6224, 0.6026], ["O", 0.9563, 0.039, 0.68], ["O", 0.3489, 0.7936, 0.6043], ["O", 0.3892, 0.8747, 0.8836], ["O", 0.6996, 0.3635, 0.8257], ["Ga", 0.6252, 0.6308, 0.5285], ["O", 0.9516, 0.3232, 0.6963], ["O", 0.6689, 0.7586, 0.5032], ["O", 0.3394, 0.3482, 0.8629], ["Sc", 0.2518, 0.4855, 0.5257], ["Sc", 0.9335, 0.6532, 0.9081], ["O", 0.891, 0.5758, 0.7023], ["O", 0.7681, 0.93, 0.7424], ["Sc", 0.8929, 0.7744, 0.5847], ["Sc", 0.5255, 0.4234, 0.5502], ["O", 0.8655, 0.3143, 0.9712], ["Sc", 0.6456, 0.2081, 0.8469], ["Sc", 0.4258, 0.6333, 0.602], ["O", 0.5782, 0.7611, 0.8741], ["O", 0.4889, 0.5414, 0.8899], ["Sc", 0.8943, 0.3087, 0.7611], ["Ga", 0.6735, 0.0001, 0.7793], ["O", 0.2047, 0.4132, 0.5804], ["Sc", 0.2012, 0.766, 0.9382], ["O", 0.1121, 0.9714, 0.7413]]}, "definitions": "The barrier for holes is the channel's valence edge less the insulator's, and that for electrons is the insulator's conduction edge less the channel's. By our own rule, the glass's valence edge passes over one filled level for every 20 anions, which in oxides usually puts it 0.2 to 0.7 eV under the highest, and with nitrogen can put it further. Its conduction edge passes over up to as many empty levels that are spread over fewer than ten atoms.", "run_times": ["r²SCAN and HSE06 on the channel's crystal in our DFT code (8 atoms): 279 s on 16 vCPUs (AMD EPYC).", "melt, quench and vibrations of the glass with PET-MAD, 6 runs (110 atoms): 2,546 to 2,725 s each on 4 vCPUs (Intel Xeon).", "r²SCAN relaxation of the glass in our DFT code, 6 runs (110 atoms): 106 to 721 s each on 16 vCPUs (AMD EPYC, Intel Xeon).", "levels of the glass in our DFT code, once with HSE06 and twice with dielectric-dependent PBE0, 6 runs (110 atoms): 258 to 551 s each on 16 vCPUs (AMD EPYC, Intel Xeon).", "melt and quench of the insulator on the channel with PET-MAD, 10 runs (250 atoms): 1,109 to 1,660 s each on 16 vCPUs (AMD EPYC).", "r²SCAN relaxation of the stack in our DFT code, 10 runs (250 atoms): 222 to 806 s each on 16 vCPUs (AMD EPYC, Intel Xeon)."]}